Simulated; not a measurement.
{"formula": "TiTaC2", "space_group": "P4/mmm", "property": "thermal expansion", "method": {"name": "the quasi-harmonic approximation to first order (Grüneisen's relation), by finite displacements in r²SCAN", "program": "The DFT code for the forces and stresses, with our own scripts for the phonons and their sums", "known_error": "In our test of r²SCAN on 24 metals, mostly elements, the mean coefficient near 300 K was typically 10% from the measured one, and nine in ten were within 27%, while along an axis r²SCAN and PBEsol differed by up to 7 × 10⁻⁶/K in seven metals, and by 17 in a layered one."}, "notes": ["The phonons are frozen waves at 2 special wavevectors, in supercells of up to 16 atoms, with the crystal pulled and pushed by up to 0.8%.", "The modes and the stiffness are kept as at 0 K, so above 300 K a real crystal's coefficient usually rises further than these do.", "The full quasi-harmonic approximation, which lets the crystal soften as it swells and here, as a simplification, takes each frequency as a straight line in the strain, is no surer than the first order.", "In our test, a finer set of wavevectors typically moved the Grüneisen parameter of a group of modes by under 0.1, but by up to 0.4, and its mean frequency by up to 6%.", "The listed modes are at the volume of 0 K, and their Grüneisen parameters are for pressure from all sides. A single mode's is less sure than a group's, above all at a low frequency.", "In a metal the axes are much less sure than their mean.", "Left out are defects, melting and other changes of phase, and any anharmonicity beyond the modes' shift with strain.", "A mean coefficient is over the directions, and at one temperature unless a range is named. The bulk moduli are Reuss's bound. Those at 0 and 300 K are the static lattice's at those temperatures' volumes, so they have only the softening that comes from swelling. The modes are grouped by frequency, and their Grüneisen parameters are weighted by heat capacity. Those, the thermal pressures and any compliances are at the volume of 0 K with zero-point motion, and the mean coefficient is the thermal pressure over three times the modulus there.", "Wavevectors q are in the reciprocal axes of the conventional cell.", "The values leave out spin–orbit coupling."], "structure": {"cell": {"a": 3.115, "c": 4.391}, "sites": [["Ti", "1a", 0, 0, 0], ["Ta", "1d", 0.5, 0.5, 0.5], ["C", "1b", 0, 0, 0.5], ["C", "1c", 0.5, 0.5, 0]], "relaxed_in": "r²SCAN", "starting_structure": "an ordered model of a disordered alloy, made by putting other elements into a structure from the Materials Project or the Crystallography Open Database and relaxing it with the learned potential PET-OMat"}, "values": {"mean_linear_expansion_at_300_K_1e-6_per_K": 5.7, "expansion_by_axis_at_300_K_1e-6_per_K": {"a": 5.8, "b": 5.8, "c": 5.6}, "thermal_pressure_by_axis_at_300_K_MPa_per_K": {"a": 5.1, "b": 5.1, "c": 5.1}, "compliances_at_0_K_per_TPa": {"S11 + S12": 1.39, "S13": -0.27, "S33": 1.64}, "mean_linear_expansion_by_temperature_1e-6_per_K": {"100 K": 2.4, "200 K": 4.5, "300 K": 5.7, "400 K": 6.4, "500 K": 6.8, "700 K": 7.2, "1000 K": 7.4, "1300 K": 7.6}, "mean_linear_expansion_from_300_to_1000_K_1e-6_per_K": 6.9, "fully_quasi_harmonic_expansion_at_300_K_1e-6_per_K": 5.9, "mean_gruneisen_parameter_at_300_K": 1.82, "mean_frequency_by_half_of_the_modes_cm-1": {"lower": 211, "upper": 602}, "gruneisen_parameter_by_half_of_the_modes": {"lower": 2.0, "upper": 1.4}, "part_of_mean_expansion_by_half_of_the_modes_1e-6_per_K": {"lower": 4.0, "upper": 1.6}, "thermal_pressure_at_300_K_MPa_per_K": 5.1, "zero_point_swelling_percent_of_volume": 0.6, "volume_at_300_K_Å3_per_atom": 10.75, "density_at_300_K_g_per_cm3": 9.76, "static_bulk_modulus_GPa": 304, "bulk_modulus_at_0_K_GPa": 298, "bulk_modulus_at_300_K_GPa": 295, "heat_capacity_at_constant_pressure_at_300_K_J_per_K_mol_atoms": 18.2, "specific_heat_at_300_K_J_per_g_K": 0.289, "electrons_part_of_heat_capacity_J_per_K_mol_atoms": 0.2, "calculated_wavevectors": [{"at": "q = (1/4, 0, 1/4)", "percent_of_zone": 50.0, "modes_as_cm-1_and_gruneisen_parameter": [[111, 2.4], [115, 2.5], [157, 1.9], [224, 2.09], [269, 1.7], [297, 1.72], [515, 1.48], [533, 1.44], [580, 1.28], [625, 1.66], [632, 1.64], [683, 1.49]]}, {"at": "q = (1/2, 1/4, 1/4)", "percent_of_zone": 50.0, "modes_as_cm-1_and_gruneisen_parameter": [[146, 2.2], [154, 2.2], [182, 1.89], [254, 2.33], [302, 1.69], [319, 1.82], [538, 1.29], [542, 1.33], [594, 1.21], [637, 1.68], [654, 1.53], [693, 1.45]]}]}, "ground_state": {"method": "r²SCAN", "program": "dft", "energy_above_hull_meV_per_atom": 0, "magnetic_order": "none"}, "notes_on_the_results": {"notes": ["The wavevectors were chosen by the learned potentials PET-OMAD and PET-MAD, which give 7.1 and 7.5 × 10⁻⁶/K for the mean coefficient, on structures that the potentials relaxed and DFT didn't. In our tests such a set typically missed a denser one's mean coefficient by 1%, and one time in ten by 4%, and an axis by three times as much.", "No mode at these wavevectors has a negative Grüneisen parameter.", "In DFT the crystal has no imaginary mode at the wavevectors that were calculated for these numbers, near the volume that zero-point motion gives it. The electrons are smeared by 0.25 eV, which can hide an instability that comes from states near the Fermi level. The crystal is stable throughout the zone in the learned potentials PET-OMAD, PET-MAD and PET-OMat, on structures that the potentials relaxed and DFT didn't.", "A separate calculation of its harmonic spectrum, by frozen waves, found no imaginary mode at its own wavevectors."]}, "run_times": {"this_property": ["The learned potential PET-OMAD, relaxation, and quasi-harmonic phonons in supercells (4-atom unit cell): 83 s on 4 vCPUs (AMD EPYC).", "The learned potential PET-MAD, relaxation, and quasi-harmonic phonons in supercells (4-atom unit cell): 1.7 min on 4 vCPUs (AMD EPYC).", "The learned potential PET-OMat, relaxation, and quasi-harmonic phonons in supercells (4-atom unit cell): 83 s on 4 vCPUs (AMD EPYC).", "r²SCAN single point, 10 runs (4 atoms, 3,042 k-points): 9 to 13 s each on 4 vCPUs (AMD EPYC), summing to 1.8 min.", "r²SCAN single point, 28 runs (16 atoms): from 9 s (162 k-points) to 17 s (180 k-points) on 16 vCPUs (AMD EPYC), summing to 6.2 min.", "Together these used 2.1 vCPU-hours."]}}